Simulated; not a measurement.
{"series": "Wet etching by HF, with 3 further water molecules: Si–OH, with OH or CH₃ on the centre", "what_changes": "the number of CH₃ groups on the centre", "about": "These values are gathered from the members' own records, and the series may have further members that aren't given here. A pair of members is compared in the methods that have both. The methods disagree on it if two put it in opposite orders, each by more than any stated margin, and it's otherwise too close to tell if one is within that margin. Signs are counted likewise. A percentage is null where the mean size is within the margin. Agreement between methods doesn't show that they're right.", "quantities": [{"quantity": "the free-energy barrier at 25 °C, in kJ/mol, as the largest rise from the separate reactants, their complex or an intermediate", "methods_and_checks": ["Each cluster is a free molecule, whose name gives the bond that breaks after a dash, or as atoms 1 and 2 of its SMILES, and one step's rate isn't a film's etch rate. The functionals' values are def2-TZVPD single points by PySCF 2.15.1, in SMD water unless another continuum is named, on B3LYP-D4's structures, which a learned potential proposed, and with B3LYP-D4's vibrations. Any CCSD(T) is Psi4 1.11's DLPNO, with MP2's correction to the basis limit and ωB97M-V's solvation. The separate reactants are the cluster alone, and the etchant with its waters, each at 1 mol/L but for water, which is pure. Every method's barrier is along the path whose top is the lowest found by ωB97M-V, though it may start from a minimum beside that path, and every method's highest free energy is on that same path, which needn't be the lowest by the other methods. These calculations missed their check against measurements. ωB97M-V's barriers are 13 kJ/mol (17%) off on average for molecules in water, and order 49 of 53 clearly different pairs rightly, but its differences are about as far off as the measured ones are large. Against films' etch rates it's 27 kJ/mol (30%) off for Si, Ge and their compounds, and 44 (54%) too low for metals' oxides. It orders only 24 of 35 clear pairs of films rightly, and wrongly makes nitride faster than silica in dilute HF, and Ge slower than Si in H₂O₂."], "members": [{"member": "Si(OH)₃–OH", "note": "Associative.", "ωB97M-V": 64.0, "PBE0-D3(BJ)": 66.2, "r²SCAN-D4": 57.3, "LC-ωPBE-D3(BJ)": 68.7, "CCSD(T)": 72.3, "ωB97M-V in C-PCM": 70.6}, {"member": "Si(CH₃)(OH)₂–OH", "note": "Associative.", "ωB97M-V": 73.7, "PBE0-D3(BJ)": 74.7, "r²SCAN-D4": 66.8, "LC-ωPBE-D3(BJ)": 78.4, "CCSD(T)": 81.1, "ωB97M-V in C-PCM": 76.1}, {"member": "Si(CH₃)₂(OH)–OH", "note": "Associative.", "ωB97M-V": 86.9, "PBE0-D3(BJ)": 86.7, "r²SCAN-D4": 77.3, "LC-ωPBE-D3(BJ)": 89.1, "CCSD(T)": 98.7, "ωB97M-V in C-PCM": 96.5}, {"member": "Si(CH₃)₃–OH", "note": "Direct.", "ωB97M-V": 97.5, "PBE0-D3(BJ)": 100.5, "r²SCAN-D4": 97.8, "LC-ωPBE-D3(BJ)": 95.2, "CCSD(T)": 107.6, "ωB97M-V in C-PCM": 119.3}], "agreement": {"margin": 4.0, "all methods": {"on_each_member's_sign": {"agree": 4, "disagree": 0}, "on_each_pair's_order": {"agree": 6, "disagree": 0}}, "PBE0-D3(BJ) against ωB97M-V": {"on_each_member's_sign": {"agree": 4, "disagree": 0}, "on_each_pair's_order": {"agree": 6, "disagree": 0}, "mean_difference": 1.5, "mean_absolute_difference_as_percent_of_the_mean_size": 2.0, "mean_absolute_difference_in_changes_between_members_as_percent_of_their_mean_size": 9.5}, "r²SCAN-D4 against ωB97M-V": {"on_each_member's_sign": {"agree": 4, "disagree": 0}, "on_each_pair's_order": {"agree": 6, "disagree": 0}, "mean_difference": -5.73, "mean_absolute_difference_as_percent_of_the_mean_size": 7.3, "mean_absolute_difference_in_changes_between_members_as_percent_of_their_mean_size": 26.3}, "LC-ωPBE-D3(BJ) against ωB97M-V": {"on_each_member's_sign": {"agree": 4, "disagree": 0}, "on_each_pair's_order": {"agree": 6, "disagree": 0}, "mean_difference": 2.32, "mean_absolute_difference_as_percent_of_the_mean_size": 4.3, "mean_absolute_difference_in_changes_between_members_as_percent_of_their_mean_size": 20.7}, "CCSD(T) against ωB97M-V": {"on_each_member's_sign": {"agree": 4, "disagree": 0}, "on_each_pair's_order": {"agree": 6, "disagree": 0}, "mean_difference": 9.4, "mean_absolute_difference_as_percent_of_the_mean_size": 11.7, "mean_absolute_difference_in_changes_between_members_as_percent_of_their_mean_size": 13.2}, "ωB97M-V in C-PCM against ωB97M-V": {"on_each_member's_sign": {"agree": 4, "disagree": 0}, "on_each_pair's_order": {"agree": 6, "disagree": 0}, "mean_difference": 10.1, "mean_absolute_difference_as_percent_of_the_mean_size": 12.5, "mean_absolute_difference_in_changes_between_members_as_percent_of_their_mean_size": 53.8}}}, {"quantity": "the path's highest free energy above the separate reactants at 25 °C, in kJ/mol", "methods_and_checks": ["Each cluster is a free molecule, whose name gives the bond that breaks after a dash, or as atoms 1 and 2 of its SMILES, and one step's rate isn't a film's etch rate. The functionals' values are def2-TZVPD single points by PySCF 2.15.1, in SMD water unless another continuum is named, on B3LYP-D4's structures, which a learned potential proposed, and with B3LYP-D4's vibrations. Any CCSD(T) is Psi4 1.11's DLPNO, with MP2's correction to the basis limit and ωB97M-V's solvation. The separate reactants are the cluster alone, and the etchant with its waters, each at 1 mol/L but for water, which is pure. Every method's barrier is along the path whose top is the lowest found by ωB97M-V, though it may start from a minimum beside that path, and every method's highest free energy is on that same path, which needn't be the lowest by the other methods. These calculations missed their check against measurements. ωB97M-V's barriers are 13 kJ/mol (17%) off on average for molecules in water, and order 49 of 53 clearly different pairs rightly, but its differences are about as far off as the measured ones are large. Against films' etch rates it's 27 kJ/mol (30%) off for Si, Ge and their compounds, and 44 (54%) too low for metals' oxides. It orders only 24 of 35 clear pairs of films rightly, and wrongly makes nitride faster than silica in dilute HF, and Ge slower than Si in H₂O₂."], "members": [{"member": "Si(OH)₃–OH", "ωB97M-V": 64.0, "PBE0-D3(BJ)": 66.2, "r²SCAN-D4": 57.3, "LC-ωPBE-D3(BJ)": 68.7, "CCSD(T)": 72.3, "ωB97M-V in C-PCM": 70.6}, {"member": "Si(CH₃)(OH)₂–OH", "ωB97M-V": 73.7, "PBE0-D3(BJ)": 74.7, "r²SCAN-D4": 66.8, "LC-ωPBE-D3(BJ)": 78.4, "CCSD(T)": 81.1, "ωB97M-V in C-PCM": 76.1}, {"member": "Si(CH₃)₂(OH)–OH", "ωB97M-V": 86.9, "PBE0-D3(BJ)": 86.7, "r²SCAN-D4": 77.3, "LC-ωPBE-D3(BJ)": 89.1, "CCSD(T)": 98.7, "ωB97M-V in C-PCM": 96.5}, {"member": "Si(CH₃)₃–OH", "ωB97M-V": 97.5, "PBE0-D3(BJ)": 100.5, "r²SCAN-D4": 97.8, "LC-ωPBE-D3(BJ)": 95.2, "CCSD(T)": 107.6, "ωB97M-V in C-PCM": 119.3}], "agreement": {"margin": 4.0, "all methods": {"on_each_member's_sign": {"agree": 4, "disagree": 0}, "on_each_pair's_order": {"agree": 6, "disagree": 0}}, "PBE0-D3(BJ) against ωB97M-V": {"on_each_member's_sign": {"agree": 4, "disagree": 0}, "on_each_pair's_order": {"agree": 6, "disagree": 0}, "mean_difference": 1.5, "mean_absolute_difference_as_percent_of_the_mean_size": 2.0, "mean_absolute_difference_in_changes_between_members_as_percent_of_their_mean_size": 9.5}, "r²SCAN-D4 against ωB97M-V": {"on_each_member's_sign": {"agree": 4, "disagree": 0}, "on_each_pair's_order": {"agree": 6, "disagree": 0}, "mean_difference": -5.73, "mean_absolute_difference_as_percent_of_the_mean_size": 7.3, "mean_absolute_difference_in_changes_between_members_as_percent_of_their_mean_size": 26.3}, "LC-ωPBE-D3(BJ) against ωB97M-V": {"on_each_member's_sign": {"agree": 4, "disagree": 0}, "on_each_pair's_order": {"agree": 6, "disagree": 0}, "mean_difference": 2.32, "mean_absolute_difference_as_percent_of_the_mean_size": 4.3, "mean_absolute_difference_in_changes_between_members_as_percent_of_their_mean_size": 20.7}, "CCSD(T) against ωB97M-V": {"on_each_member's_sign": {"agree": 4, "disagree": 0}, "on_each_pair's_order": {"agree": 6, "disagree": 0}, "mean_difference": 9.4, "mean_absolute_difference_as_percent_of_the_mean_size": 11.7, "mean_absolute_difference_in_changes_between_members_as_percent_of_their_mean_size": 13.2}, "ωB97M-V in C-PCM against ωB97M-V": {"on_each_member's_sign": {"agree": 4, "disagree": 0}, "on_each_pair's_order": {"agree": 6, "disagree": 0}, "mean_difference": 10.1, "mean_absolute_difference_as_percent_of_the_mean_size": 12.5, "mean_absolute_difference_in_changes_between_members_as_percent_of_their_mean_size": 53.8}}}, {"quantity": "the free energy of the whole reaction with the neutral reagent, between separate molecules with no explicit water at 25 °C, in kJ/mol", "methods_and_checks": ["Each cluster is a free molecule, whose name gives the bond that breaks after a dash, or as atoms 1 and 2 of its SMILES, and one step's rate isn't a film's etch rate. The functionals' values are def2-TZVPD single points by PySCF 2.15.1, in SMD water unless another continuum is named, on B3LYP-D4's structures, which a learned potential proposed, and with B3LYP-D4's vibrations. Any CCSD(T) is Psi4 1.11's DLPNO, with MP2's correction to the basis limit and ωB97M-V's solvation. The separate reactants are the cluster alone, and the etchant with its waters, each at 1 mol/L but for water, which is pure.", "Against eight measured equilibria, ωB97M-V's net reactions are 28 kJ/mol (109%) too favourable for the four in which HF replaces a borate's OH, and 6 (47%) off on average for the rest.", "Against the NBS tables (Wagman et al., J. Phys. Chem. Ref. Data 11, Suppl. 2, 1982), ωB97M-V in SMD hydrates a lone HF 14 kJ/mol (43%) too weakly, and a water 4 kJ/mol (16%) too strongly, which by itself makes the side with HF too high."], "members": [{"member": "Si(OH)₃–OH", "ωB97M-V": -34.2, "PBE0-D3(BJ)": -32.8, "r²SCAN-D4": -36.2, "LC-ωPBE-D3(BJ)": -33.0, "CCSD(T)": -35.1, "ωB97M-V in C-PCM": -31.8}, {"member": "Si(CH₃)(OH)₂–OH", "ωB97M-V": -39.5, "PBE0-D3(BJ)": -37.8, "r²SCAN-D4": -40.9, "LC-ωPBE-D3(BJ)": -38.6, "CCSD(T)": -39.3, "ωB97M-V in C-PCM": -36.9}, {"member": "Si(CH₃)₂(OH)–OH", "ωB97M-V": -42.7, "PBE0-D3(BJ)": -41.2, "r²SCAN-D4": -44.8, "LC-ωPBE-D3(BJ)": -41.8, "CCSD(T)": -42.2, "ωB97M-V in C-PCM": -40.1}, {"member": "Si(CH₃)₃–OH", "ωB97M-V": -44.4, "PBE0-D3(BJ)": -42.7, "r²SCAN-D4": -46.2, "LC-ωPBE-D3(BJ)": -43.6, "CCSD(T)": -43.5, "ωB97M-V in C-PCM": -41.5}], "agreement": {"margin": 4.0, "all methods": {"on_each_member's_sign": {"agree": 4, "disagree": 0}, "on_each_pair's_order": {"agree": 4, "disagree": 0, "too_close_to_tell": 2}}, "PBE0-D3(BJ) against ωB97M-V": {"on_each_member's_sign": {"agree": 4, "disagree": 0}, "on_each_pair's_order": {"agree": 4, "disagree": 0, "too_close_to_tell": 2}, "mean_difference": 1.58, "mean_absolute_difference_as_percent_of_the_mean_size": 3.9, "mean_absolute_difference_in_changes_between_members_as_percent_of_their_mean_size": 3.3}, "r²SCAN-D4 against ωB97M-V": {"on_each_member's_sign": {"agree": 4, "disagree": 0}, "on_each_pair's_order": {"agree": 4, "disagree": 0, "too_close_to_tell": 2}, "mean_difference": -1.82, "mean_absolute_difference_as_percent_of_the_mean_size": 4.5, "mean_absolute_difference_in_changes_between_members_as_percent_of_their_mean_size": 6.8}, "LC-ωPBE-D3(BJ) against ωB97M-V": {"on_each_member's_sign": {"agree": 4, "disagree": 0}, "on_each_pair's_order": {"agree": 4, "disagree": 0, "too_close_to_tell": 2}, "mean_difference": 0.95, "mean_absolute_difference_as_percent_of_the_mean_size": 2.4, "mean_absolute_difference_in_changes_between_members_as_percent_of_their_mean_size": 3.6}, "CCSD(T) against ωB97M-V": {"on_each_member's_sign": {"agree": 4, "disagree": 0}, "on_each_pair's_order": {"agree": 4, "disagree": 0, "too_close_to_tell": 2}, "mean_difference": 0.175, "mean_absolute_difference_as_percent_of_the_mean_size": 1.6, "mean_absolute_difference_in_changes_between_members_as_percent_of_their_mean_size": 16.9}, "ωB97M-V in C-PCM against ωB97M-V": {"on_each_member's_sign": {"agree": 4, "disagree": 0}, "on_each_pair's_order": {"agree": 4, "disagree": 0, "too_close_to_tell": 2}, "mean_difference": 2.63, "mean_absolute_difference_as_percent_of_the_mean_size": 6.5, "mean_absolute_difference_in_changes_between_members_as_percent_of_their_mean_size": 4.4}}}]}